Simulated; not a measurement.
{"formula": "NaVSi2O6", "space_group": "C2/c", "property": "the elastic constants, and the bulk, shear and Young's moduli", "method": {"name": "small strains, starting from the crystal as relaxed in r²SCAN+D3", "program": "our DFT code", "run_in": "r²SCAN+D3", "as_run": ["Our DFT code strained the relaxed crystal, in r²SCAN+D3."], "in_general": "The cell is strained slightly along each independent direction, its atoms are relaxed, and the elastic constants are read from the stresses, in the ground state's own method and magnetic order. The moduli are Hill's means for a dense polycrystal at 0 K. They say how a perfect crystal gives at first, and nothing of when it yields or breaks. Our DFT code, VASP or ABINIT gives the forces and stresses, and our own scripts fit the constants to them. Outside our DFT code they also relax the atoms, and they correct VASP's stress for its cutoff."}, "notes": ["Our DFT code strained the relaxed crystal, in r²SCAN+D3."], "values": {"bulk_modulus_in_GPa": 126, "shear_modulus_in_GPa": 76, "Young's_modulus_in_GPa": 190}, "structure": {"cell": {"a": 9.617, "b": 8.666, "c": 5.271, "beta": 106.43}, "sites": [["Na", "4e", 0, 0.1975, 0.25], ["V", "4e", 0, 0.5924, 0.25], ["Si", "8f", 0.2077, 0.0917, 0.7588], ["O", "8f", 0.1165, 0.4176, 0.1478], ["O", "8f", 0.1371, 0.2587, 0.6882], ["O", "8f", 0.1466, 0.012, 0.988]], "relaxed_in": "r²SCAN+D3", "starting_structure": "a measured one from the Crystallography Open Database"}, "notes_on_the_results": {"notes": ["Elastic constants in GPa (atoms relaxed under strains of about 1%, x along a and y in the plane of a and b): C₁₁ = 237, C₁₂ = 94.3, C₁₃ = 56.7, C₂₂ = 211, C₂₃ = 62.3, C₃₃ = 291, C₄₄ = 69.1, C₅₅ = 51.4, C₆₆ = 102, C₁₅ = 13.4, C₂₅ = 18.0, C₃₅ = 19.1, C₄₆ = −4.3.", "A polycrystal, by Hill's mean: bulk modulus 126 GPa, shear modulus 75.8 GPa, Young's modulus 190 GPa, Poisson's ratio 0.25."]}, "run_times": {"this_calculation": ["Our DFT code, r²SCAN+D3 relaxation in a fixed cell for the elastic constants, 9 runs (20 atoms, 90 k-points, spin-polarised): from 23 s (3 steps) to 2.9 min (6 steps) on 16 vCPUs, summing to 12 min."]}}